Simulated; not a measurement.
{"film": "Ti5Si3", "face": "Ti₅Si₃(0001)", "precursor": "Ti(N(CH3)2)2Cl2", "co_reactants": ["Si2H6"], "about": "A calculated cycle of thermal atomic layer deposition (ALD), in growth on one face of the film itself, so it says nothing of nucleation on another material. Its values are calculated, and use a measurement only where they say so. The precursor and the process may never have been tried, and volatility wasn't calculated. * marks an adsorbed species, (g) a gas and (s) a solid. Formulas show which atoms are joined, and no multiple bonds.", "caveat": "In rev-vdW-DF2's tests of this slab with Cl, CO and an adatom, a finer k-mesh than the energies' moved an energy of adsorption by up to 0.005 eV (0.2%), and more held layers by 0.08 eV (3.8%), where the percentages are of those energies' mean size. The moments lie in the slab's held underside, and the calculated crystal has none. They vary by a few μB a cell with the method and the k-mesh, at little cost in energy. r²SCAN+rVV10 would make the clean slab a stronger magnet, and 10 meV an atom lower than without spin, but that state isn't used.", "series": ["Thermal ALD on Ti₅Si₃(0001) with Si2H6, in which the metal's precursor changes", "Thermal ALD on Ti₅Si₃(0001) from Ti(N(CH3)2)2Cl2, in which the co-reactant changes", "Thermal ALD from Ti(N(CH3)2)2Cl2 and Si2H6, in which the film or its face changes"], "conditions": "Ti(N(CH3)2)2Cl2 at 10 Pa for 2 s, then Si2H6 at 100 Pa for 10 s, each followed by 5 s in vacuum.", "method": {"slab": "The slab was cut from the crystal at rev-vdW-DF2's lattice (a = 7.444, c = 5.105 Å), and is 7.7 Å thick, with its lowest 53% of atoms held and Si and Ti outermost. In rev-vdW-DF2 it had the lowest surface energy of 13 endings of 3 low-index faces that aren't polar, each in its smallest cell, at chemical potentials midway between those of the film's equilibria with its two neighbouring solids. It's a magnet in rev-vdW-DF2, with up to 0.3 μB on an atom, and the learned potentials that proposed its structures take no spin.", "dft": "Plane-wave PAW DFT in our DFT code. Each adsorbed fragment and each step was calculated alone on a slab about 11 to 14 Å wide. Learned potentials proposed poses and paths, and rev-vdW-DF2 gave the structures and the adsorbates' harmonic vibrations. r²SCAN+rVV10, optB88-vdW and RPBE are single points on those. optB88-vdW is close kin to rev-vdW-DF2, so their agreement shows little. RPBE has no dispersion, and can leave a molecule unbound on those structures, which acts as a false barrier to its landing, so its kinetics means little for bulky precursors. r²SCAN+rVV10 would make this slab a magnet, so for states with a moment it ran without spin, and rev-vdW-DF2's change with spin was added. ", "network": "The steps were listed by rule: the loss of each ligand, the scissions of small fragments, chosen transfers of H and of ligands, and the ways to volatile products. A step outside that list may be faster. A metal complex or silane that any of our cycles doses is taken only in the pose in which it lands, even where a step makes it on the face. Some have a form that is lower by 0.2 to about 2 eV, so such a step can be far too slow. A larger ligand breaks down only by the one or two routes that a rough search with the learned potential PET-MAD found easiest, and takes H in one order. That choice matters: for one Ru precursor, adding other cycles' carbon fragments cut the growth 7 to 600 times, and the precursor's own deposition thousands of times.", "rates": "Harmonic transition-state theory, on the adsorbates' own modes less a saddle's lowest, with those under 50 cm⁻¹ raised to that, and ideal gases with their full entropy. There's no tunnelling, and equivalent paths count once. Diffusion and a molecule's landing in its adsorbed state are assumed to have no barrier. An atom joins or leaves a solid, with no barrier, as a bare adatom. On a flat face a lone one usually lies well above the solid, so the last ligand may leave more easily at a real step or island. A metal atom can also do so with one of the face's O, as at a kink, and in a further run with one halogen. Either can give etching, which may or may not be real. Where DFT's layers of a compound film's own elements, or of Al or Zn, gather into islands, atoms also pass straight between those and the solids, which can speed etching as well as growth, though a step's values are a lone adatom's. Other atoms first have to leave theirs.", "simulation": "Our own mean-field rate equations, with 15 sites a nm² and nothing fitted to measurements, ran from the clean face for up to 100 cycles. Residues can go on building up for thousands, so even a growth that isn't marked as still changing may later fall, or stop. By-products never return, one with a metal, Si or B but no C or H leaves no faster than its vapour pressure in that functional allows (where it isn't also a reactant, and the calculated solids and 100 Pa of O2 can make it up; RPBE's is often many powers of ten above the others', and can give false etching), and the face keeps its structure. In a cycle, residues stay on top and block the face, and a solid that their chemical potentials favour is only noted. The precursor was also run by itself, on the steps that all its cycles on this face share, and once more with its metal's carbides, nitrides, oxides and phosphides free to grow and one atomic layer of the film within reach. Any carbon of its own can also become graphite, with no barrier, in a third such run, and in no other. In those three its own O, and its N except on a nitride, are crowded as its other fragments are. No other solid has a surface of its own, so the model can miss the growth of an oxide that ends a real window. The cycles ended sooner only where they repeated exactly, or were very slow to integrate. Any others are marked as still changing if their deposit varied by over 5% plus 0.005 atoms a nm² in the last 30, unless they swing. A swing's mean can depend on the time steps. The metal and each calculated compound of the film's two elements can grow, with no barrier to nucleation or to mixing, though a bare metal atom reaches a compound only through its pure solid, and one atomic layer of the earlier film can react in each cycle, or in the whole of a reactant's run by itself. Many windows rest on that depth. Si or B that nothing takes up stays adsorbed, so its dose limits itself by assumption. Bare foreign adatoms that are under 1e-20 a site name no solid, unless the face also holds islands of them, or bare carbon chains.", "crowding": "A fragment's binding weakens as in DFT's layers of it, or of one with the same two or more atoms other than H, and steeply beyond the densest, which a small cell can make too sharp for a large ligand. Any other, and NH3, is raised by the layer's spreading pressure times its van der Waals footprint, and if it's volatile by at most its binding. Any attraction in DFT's layers is left out, unless single atoms gather into islands. A gas with a calculated vapour pressure counts as volatile above 1e-4 Pa, a sharp switch that can itself start or stop the growth. Only this cycle's own layers lend their curves, so another cycle on this face may crowd the same fragment differently. A molecule that may lie on top of the layer takes almost no room, so one that evaporates slowly can pile up past a layer. A metal complex's saddle is raised as its reactants are, and any other by the mean of its two sides. There are no hydrogen bonds between unlike species, so NH3 and H2O are hindered too much. In 5678 of our rev-vdW-DF2 calculations of a fragment or a saddle in a layer of another, made after this rule was chosen, the mean rise was 0.52 eV, and 0.80 eV by this rule, whose mean error was 0.50 eV (77% of the rises' mean size). 40% of those layers were of O, CO, Cl or F, and 75% on pure metals. A full layer can jam, since a step's products need their whole size in it, which can give a false lack of growth. Growth can be very sensitive to those sizes: making one residue 7% smaller cut one cycle's a hundredfold, and giving fragments that differ only in H their own sizes, in place of one, moved some onsets by over 200 K, in several functionals alike. The model also assumes that H crowds only H, that bare metal atoms crowd only each other, that a co-reactant's own O, N, halogen, Si, B, Al or Zn species crowd only each other (but for O beside a halide or oxide precursor), and that all the rest crowd each other. In DFT's layers those groups do crowd each other. The assumption stands in for a real layer's defects and for reactions on top of it, so the groups' amounts can add up to more than a real face holds. One further run has a single group. Where a layer was calculated in two cells, and its lone fragment binds more strongly in the wider one than in the narrower, that gain is left out, as is any smaller repulsion."}, "checks_against_measurements": ["This model missed our pass mark against published processes (70% of each outcome right, and temperatures within 50 K, better than guessing their median and 75% in order). So did an earlier version, whose cases guided its changes. It ran at its own doses, on flat faces, and is fitted to no case, but wasn't built blind to any. Growth counted, self-limited or not, at any temperature that the paper tried, unless one foreign solid stayed favoured. The figures are rev-vdW-DF2's. Its new cases are too few for a pass. Of 6 processes that grew the metal, it grew it in 3, but all of those are just old cases with one more dose. In 6 that grew an oxide or a nitride, it grew no metal, but nothing else either. For 7 precursors, its temperatures of decomposition were a mean 219 K from the published ones (42% of the absolute temperature; +162 K with its sign), or 120 K (23%; +40 K) if their carbon can become graphite, against 85 K for guessing their median. Many of the published ones are only upper bounds, and one is disputed. On the old cases, which are no test of the changes, it grew the metal in 19 of the 24 that did (RPBE in 4, and rev-vdW-DF2 in 2 if every adsorbate crowds every other), and wrongly in 3 of the 11 that didn't. It was off by 78 K (16%; +58 K) in 18 lowest reported temperatures of growth, against 47 K for guessing, and by 267 K (50%; +255 K) in 8 of decomposition, or 126 K (24%; +37 K) with graphite, against 86 K. Temperatures outside 50 to 650 °C count as those ends, and without graphite 9 of the 15 precursors didn't decompose below 650 °C. Most of the processes that grew the metal burn the ligands of Ru, Rh or Ir, and none confirms the model's growth from a chloride, or of a silicide or an aluminide.", "The model also missed our pass mark on published processes for Co, Cu, Ni, Pt, W and four nitrides, with no silicide or aluminide among them. They were listed beforehand, but the model was then changed after runs on closely related cycles, and a few weren't calculated. In rev-vdW-DF2 it grew the metal in 13 of 15 that did (7 if every adsorbate crowds every other, and 4 in RPBE), though two of those were only a Cu precursor's own decomposition. The count stayed at 13 until more of nitrogen's steps were added, which made it 14, but that came after these results had been seen, so the gain is no test. It grew the metal in just 2 of 12 more that had been set aside as poorer tests. It grew a conducting nitride in 2 of 10 that did, and only from 450 °C. Of 28 that gave an oxide, another nitride or nothing, it wrongly grew the conductor in 11 (4 with that crowding), and nothing in 14. With O₂ or O₃ as the only co-reactant, all 12 processes of Co, Cu, Ni and W really gave oxides, but it gave the metal in 7. It was off by a mean 122 K (23% of the absolute temperature; +89 K with its sign) in 11 lowest reported temperatures of growth, most of all on the nitrides, against 79 K for guessing their median. In 11 temperatures of decomposition, many only bounds and none on Cu or Ni, it was off by 264 K (51%; +264 K), or 135 K (26%; +84 K) with graphite, against 66 K. Those figures count as 650 °C the 2 that didn't grow below that, and the 7 that didn't decompose (1 with graphite).", "Against the tabulated enthalpies of 26 whole reactions of 12 precursors (halides, carbonyls and RuO₄), for each molecule of precursor, the mean absolute error was 1.57 eV (47% of the mean size) in rev-vdW-DF2, 1.59 (47%) in r²SCAN+rVV10, 1.94 (57%) in optB88-vdW and 1.76 (52%) in RPBE. Every one was too far uphill in every method, so the methods' spread doesn't show this error. VASP repeated three of them in all but RPBE, and was a further 0.05 to 0.36 eV uphill (2% to 13% of the error). In rev-vdW-DF2, 93 differences between them of over 0.3 eV (5.1 on average) were 15% off, and 95% had the right sign. So rev-vdW-DF2 missed our pass mark (0.5 eV and 15%). For 3 that burn two precursors' ligands, the mean absolute error was 5.53 eV (8.9% of the mean size) in rev-vdW-DF2, 4.46 (7.1%) in r²SCAN+rVV10, 5.67 (9.1%) in optB88-vdW and 4.88 (7.8%) in RPBE. So rev-vdW-DF2 missed our pass mark (the same).", "Against 15 barriers of small molecules on Ru, Rh, Ir and NiAl, derived from measurements (three are those of functionals that match molecular beams, one of them RPBE), the mean absolute error was 0.41 eV (46% of the mean size) in rev-vdW-DF2, 0.50 (55%) in r²SCAN+rVV10, 0.35 (39%) in optB88-vdW and 0.16 (18%) in RPBE. On average rev-vdW-DF2 put the 7 from the gas 0.56 eV (77%) too low, the 5 splittings on the surface 0.29 eV (31%) too low and the 3 recombinations 0.28 eV (22%) too high. In rev-vdW-DF2, 29 differences between them of over 0.2 eV (0.87 on average) were 58% off, and 86% had the right sign. So rev-vdW-DF2 missed our pass mark (0.2 eV and 25%, with differences under 50% off and 85% right in sign). RPBE met it. Trends between faces are barely tested. No measured case had a halogen, a precursor or a large ligand, or was on Mo or a silicide.", "Against 9 binding energies of H, O and small molecules on Ru, Rh and Ir, derived from measurements, the mean absolute error was 0.33 eV (29% of the mean size) in rev-vdW-DF2, 0.49 (43%) in r²SCAN+rVV10, 0.33 (29%) in optB88-vdW and 0.29 (25%) in RPBE. In rev-vdW-DF2, all of them were too strong. RPBE's error is mostly that of NH₃ and two alkanes, which it binds too weakly or not at all. In rev-vdW-DF2, 7 differences between them of over 0.2 eV (0.61 on average) were 25% off, and 100% had the right sign. So rev-vdW-DF2 missed our pass mark (0.2 eV and 25%, with differences under 50% off and 85% right in sign). Trends between faces are barely tested. No measured case had a halogen, a precursor or a large ligand, or was on Mo or a compound."], "this_network": {"fragments": 77, "steps": {"with a saddle": 115, "with no saddle on their lowest proposed path": 8, "with an estimated top": 5, "dropped, since a fragment of theirs falls apart by itself": 1}, "layers": 18}, "how_steps_are_given": "All are for the bare face, and count from reactants that lie apart, so crowding changes them. A rate is the constant times each reactant's coverage, and a landing's is for one site at its dose's pressure. The bonds and the prefactor are rev-vdW-DF2's, and the prefactor goes with the electronic barrier at 300 °C. The lists of fastest steps rank only scissions, chosen transfers and desorption, and not additions or most other reverse steps, which may be faster.", "cycle": {"simulation": "rev-vdW-DF2's at 250 °C", "outcome": "unlimited growth, off the film's composition, with solid SiC favoured", "its last cycle's balance for each Ti atom, to two figures, without traces but with side reactions, which an endless supply of gas can make huge": "1.6 Ti(N(CH3)2)2Cl2(g) + 2.8 Si2H6(g) → TiSi2(s) + 0.56 TiCl4(g) + 0.11 SiH3N(CH3)2(g) + 0.15 SiH2Cl2(g) + 3 CH3NCH2(g) + 0.51 SiH3Cl(g) + 3.2 H2(g) + 2.8 SiH4(g)", "route": "One closed route along that cycle's net flows, for one unit of TiSi2. Others run beside it, so its net reaction needn't be the balance.", "net": {"reaction": "2 Ti(N(CH3)2)2Cl2(g) + 2 Si2H6(g) → TiSi2(s) + TiCl4(g) + 4 CH3NCH2(g) + 4 H2(g) + 2 SiH4(g)", "electronic energy, and free energy at 200, 300 and 400 °C with each gas at 1 bar, in eV": {"rev-vdW-DF2": [5.25, 0.33, -0.52, -1.37], "r²SCAN+rVV10": [6.01, 1.09, 0.24, -0.61], "optB88-vdW": [5.7, 0.79, -0.06, -0.92], "RPBE": [4.72, -0.19, -1.04, -1.89]}, "agreement": "The functionals disagree on the sign at 300 °C, where they differ by up to 1.28 eV, or 275% of its mean size.", "by_other_methods": {"about": "Enthalpy at 298 K, partly from measurement. The gases and the solid's free atoms are in each method, in Gaussians, with rev-vdW-DF2's vibrations. It has no spin–orbit coupling, whose lowering of a heavy atom would put deposition further downhill. No rate or simulation uses it. Against the tabulated enthalpies of 12 reductions of gaseous halides and oxides by H₂, the mean absolute error was 0.46 eV (20% of the mean size) in ωB97M-V, 0.55 (23%) in ωB97M(2) and 0.35 (15%) in CCSD(T). So ωB97M-V missed our pass mark (0.5 eV and 15%). On the 26 reactions by which the slabs' methods were checked, the mean absolute error was 0.72 eV (21% of the mean size) in ωB97M-V, 0.85 (25%) in ωB97M(2) and 0.32 (9.4%) in CCSD(T). On the 3 that burn ligands, the mean absolute error was 1.68 eV (2.7% of the mean size) in ωB97M-V, 1.68 (2.7%) in ωB97M(2) and 0.32 (2.1%) in CCSD(T) (on the 1 that gave a value). No scored case had Rh or Ir.", "enthalpy_at_25_°C_eV": {"CCSD(T)": 4.48, "ωB97M-V": 3.98, "ωB97M(2)": 4.4}}}, "doses": [{"dose": "Ti(N(CH3)2)2Cl2", "sum": "2 Ti(N(CH3)2)2Cl2(g) + 2 Si* → TiSi2(s) + TiCl4(g) + 4 CH3NCH2(g) + 4 H*", "steps": [{"step": "Ti(N(CH3)2)2Cl2(g) → Ti(N(CH3)2)2Cl2*", "times": "2", "rev-vdW-DF2": [-3.4, 0.0, 3.7, 3.7, 3.7], "r²SCAN+rVV10": [-3.68, 0.0, 3.7, 3.7, 3.7], "optB88-vdW": [-3.46, 0.0, 3.7, 3.7, 3.7], "RPBE": [-1.18, 0.0, 3.7, 3.7, 3.7]}, {"step": "Ti(N(CH3)2)2Cl2* → Ti(CH3NCH2)(N(CH3)2)Cl2* + H*", "times": "4", "rev-vdW-DF2": [-1.22, 0.47, 9.4, 10.0, 10.5], "r²SCAN+rVV10": [-1.22, 0.6, 8.1, 8.9, 9.6], "optB88-vdW": [-1.1, 0.59, 8.2, 9.0, 9.6], "RPBE": [-0.89, 0.71, 6.9, 8.0, 8.7], "bonds_at_the_saddle": "C–H 1.48 Å", "log10_prefactor": 14.2}, {"step": "Ti(CH3NCH2)(N(CH3)2)Cl2* → Ti(N(CH3)2)Cl2* + CH3NCH2*", "times": "4", "rev-vdW-DF2": [-1.07, 0.08, 12.0, 12.1, 12.2], "r²SCAN+rVV10": [-1.1, 0.09, 11.8, 11.9, 12.1], "optB88-vdW": [-0.98, 0.1, 11.8, 11.9, 12.0], "RPBE": [-0.96, 0.06, 12.1, 12.2, 12.3], "bonds_at_the_saddle": "Ti–N 2.65 Å", "log10_prefactor": 12.8}, {"step": "Ti(N(CH3)2)Cl2* → TiCl2* + N(CH3)2*", "times": "2", "rev-vdW-DF2": [-0.04, 0.58, 6.6, 7.6, 8.4], "r²SCAN+rVV10": [-0.03, 0.66, 5.8, 7.0, 7.8], "optB88-vdW": [0.09, 0.6, 6.4, 7.5, 8.2], "RPBE": [0.21, 0.56, 6.9, 7.9, 8.6], "bonds_at_the_saddle": "Ti–N 3.43 Å", "log10_prefactor": 12.8}, {"step": "Ti(N(CH3)2)Cl2* + N(CH3)2* → Ti(N(CH3)2)2Cl2*", "times": "2", "rev-vdW-DF2": [1.01, 1.54, -3.9, -1.0, 1.0], "r²SCAN+rVV10": [0.99, 1.66, -5.2, -2.1, 0.1], "optB88-vdW": [0.83, 1.45, -2.9, -0.2, 1.7], "RPBE": [0.8, 1.43, -2.7, 0.0, 1.8], "bonds_at_the_saddle": "Ti–N 2.70 Å", "log10_prefactor": 12.5}, {"step": "CH3NCH2* → CH3NCH2(g)", "times": "4", "rev-vdW-DF2": [2.88, 2.88, -12.1, -6.9, -3.2], "r²SCAN+rVV10": [3.06, 3.06, -14.1, -8.5, -4.6], "optB88-vdW": [2.79, 2.79, -11.2, -6.1, -2.6], "RPBE": [1.59, 1.59, 1.5, 4.4, 6.4], "log10_prefactor": 18.4}, {"step": "TiCl2* → TiCl* + Cl*", "rev-vdW-DF2": [-0.51, 0.35, 9.0, 9.6, 10.1], "r²SCAN+rVV10": [-0.51, 0.39, 8.6, 9.3, 9.8], "optB88-vdW": [-0.47, 0.33, 9.1, 9.7, 10.2], "RPBE": [-0.37, 0.38, 8.7, 9.4, 9.8], "bonds_at_the_saddle": "Ti–Cl 2.83 Å", "log10_prefactor": 12.7}, {"step": "TiCl* → Ti* + Cl*", "rev-vdW-DF2": [-0.4, 0.46, 7.8, 8.6, 9.2], "r²SCAN+rVV10": [-0.39, 0.51, 7.3, 8.2, 8.9], "optB88-vdW": [-0.36, 0.46, 7.8, 8.6, 9.2], "RPBE": [-0.2, 0.54, 7.0, 8.0, 8.7], "bonds_at_the_saddle": "Ti–Cl 2.94 Å", "log10_prefactor": 12.7}, {"step": "TiCl2* + Cl* → TiCl3*", "rev-vdW-DF2": [0.57, 0.94, 3.1, 4.8, 6.0], "r²SCAN+rVV10": [0.56, 0.98, 2.7, 4.5, 5.8], "optB88-vdW": [0.53, 0.9, 3.5, 5.2, 6.4], "RPBE": [0.45, 0.88, 3.7, 5.4, 6.5], "bonds_at_the_saddle": "Ti–Cl 2.91 Å", "log10_prefactor": 13.1}, {"step": "TiCl3* + Cl* → TiCl4*, with no saddle by assumption", "note": "Many starts of TiCl4* fell apart as they relaxed on the learned potential PET-MAD, so the simulation lets it split and rejoin with no saddle, beside any path that has one. DFT didn't test that.", "reaction_energy_eV": {"rev-vdW-DF2": 2.29, "r²SCAN+rVV10": 2.37, "optB88-vdW": 2.17, "RPBE": 1.97}}, {"step": "TiCl4* → TiCl4(g)", "rev-vdW-DF2": [2.75, 2.75, -11.5, -6.6, -3.2], "r²SCAN+rVV10": [2.92, 2.92, -13.4, -8.1, -4.5], "optB88-vdW": [2.77, 2.77, -11.8, -6.8, -3.4], "RPBE": [1.37, 1.37, 3.1, 5.5, 7.1], "log10_prefactor": 17.6}, {"step": "Ti* → Ti(s)", "reaction_energy_eV": {"rev-vdW-DF2": 0.0, "r²SCAN+rVV10": -0.03, "optB88-vdW": -0.03, "RPBE": 0.03}}, {"step": "1/2 Ti(s) + Si* → 1/2 TiSi2(s)", "times": "2", "reaction_energy_eV": {"rev-vdW-DF2": -0.57, "r²SCAN+rVV10": -0.64, "optB88-vdW": -0.48, "RPBE": -0.68}}]}, {"dose": "Si2H6", "sum": "2 Si2H6(g) + 4 H* → 4 H2(g) + 2 SiH4(g) + 2 Si*", "steps": [{"step": "Si2H6(g) → Si2H6*", "times": "2", "rev-vdW-DF2": [-2.52, 0.0, 5.0, 5.0, 4.9], "r²SCAN+rVV10": [-2.66, 0.0, 5.0, 5.0, 4.9], "optB88-vdW": [-2.42, 0.0, 5.0, 5.0, 4.9], "RPBE": [-1.68, 0.0, 5.0, 5.0, 4.9]}, {"step": "Si2H6* → SiH3SiH2* + H*, with no saddle by assumption", "times": "2", "note": "Many starts of Si2H6* fell apart as they relaxed on the learned potential PET-MAD, so the simulation lets it split and rejoin with no saddle, beside any path that has one. DFT didn't test that.", "reaction_energy_eV": {"rev-vdW-DF2": -1.43, "r²SCAN+rVV10": -1.51, "optB88-vdW": -1.38, "RPBE": -1.13}}, {"step": "SiH3SiH2* → SiH2* + SiH3*", "times": "2", "rev-vdW-DF2": [-1.0, 0.58, 7.2, 8.2, 8.9], "r²SCAN+rVV10": [-1.01, 0.65, 6.4, 7.6, 8.4], "optB88-vdW": [-0.93, 0.6, 7.0, 8.0, 8.8], "RPBE": [-0.76, 0.66, 6.3, 7.5, 8.3], "bonds_at_the_saddle": "Si–Si 4.28 Å", "log10_prefactor": 13.3}, {"step": "SiH2* → SiH* + H*", "times": "2", "rev-vdW-DF2": [-0.86, 0.38, 9.8, 10.5, 10.9], "r²SCAN+rVV10": [-0.9, 0.35, 10.1, 10.7, 11.1], "optB88-vdW": [-0.84, 0.41, 9.5, 10.2, 10.7], "RPBE": [-0.8, 0.33, 10.3, 10.9, 11.3], "bonds_at_the_saddle": "Si–H 2.12 Å", "log10_prefactor": 13.8}, {"step": "SiH* → Si* + H*", "times": "2", "rev-vdW-DF2": [-0.9, 0.25, 10.6, 11.0, 11.3], "r²SCAN+rVV10": [-0.99, 0.23, 10.7, 11.1, 11.4], "optB88-vdW": [-0.88, 0.27, 10.3, 10.7, 11.1], "RPBE": [-0.83, 0.26, 10.5, 10.9, 11.2], "bonds_at_the_saddle": "Si–H 2.11 Å", "log10_prefactor": 13.2}, {"step": "SiH3* + H* → SiH4*, with no saddle by assumption", "times": "2", "note": "Many starts of SiH4* fell apart as they relaxed on the learned potential PET-MAD, so the simulation lets it split and rejoin with no saddle, beside any path that has one. DFT didn't test that.", "reaction_energy_eV": {"rev-vdW-DF2": 1.04, "r²SCAN+rVV10": 1.08, "optB88-vdW": 1.04, "RPBE": 0.99}}, {"step": "SiH4* → SiH4(g)", "times": "2", "rev-vdW-DF2": [2.4, 2.4, -8.9, -4.5, -1.4], "r²SCAN+rVV10": [2.57, 2.57, -10.7, -6.0, -2.7], "optB88-vdW": [2.27, 2.27, -7.5, -3.3, -0.4], "RPBE": [1.66, 1.66, -0.9, 2.1, 4.2], "log10_prefactor": 16.6}, {"step": "2 H* → H2*", "times": "4", "rev-vdW-DF2": [2.3, 2.41, -12.1, -7.6, -4.4], "r²SCAN+rVV10": [2.49, 2.59, -14.1, -9.2, -5.8], "optB88-vdW": [2.28, 2.4, -12.1, -7.5, -4.4], "RPBE": [2.16, 2.29, -10.9, -6.5, -3.5], "bonds_at_the_saddle": "H–H 0.84 Å", "log10_prefactor": 13.6}, {"step": "H2* → H2(g)", "times": "4", "rev-vdW-DF2": [0.38, 0.38, 10.9, 11.4, 11.8], "r²SCAN+rVV10": [0.42, 0.42, 10.5, 11.1, 11.5], "optB88-vdW": [0.36, 0.36, 11.2, 11.7, 12.0], "RPBE": [0.17, 0.17, 13.0, 13.1, 13.1], "log10_prefactor": 14.8}]}]}, "competing_reactions": {"fastest_steps_of_each_reactant_and_ligand": {"Ti(N(CH3)2)2Cl2*": [{"step": "Ti(N(CH3)2)2Cl2* → Ti(N(CH3)2)2Cl* + Cl*, with no saddle by assumption", "note": "Many starts of Ti(N(CH3)2)2Cl2* fell apart as they relaxed on the learned potential PET-MAD, so the simulation lets it split and rejoin with no saddle, beside any path that has one. DFT didn't test that.", "reaction_energy_eV": {"rev-vdW-DF2": -1.39, "r²SCAN+rVV10": -1.36, "optB88-vdW": -1.29, "RPBE": -1.27}}, {"step": "Ti(N(CH3)2)2Cl2* → Ti(CH3NCH2)(N(CH3)2)Cl2* + H*", "values": "as above"}, {"step": "Ti(N(CH3)2)2Cl2* → Ti(N(CH3)2)2Cl* + Cl*", "rev-vdW-DF2": [-1.39, 0.47, 8.1, 8.9, 9.4], "r²SCAN+rVV10": [-1.36, 0.58, 6.9, 7.8, 8.6], "optB88-vdW": [-1.29, 0.54, 7.3, 8.2, 8.9], "RPBE": [-1.27, 0.59, 6.8, 7.8, 8.5], "bonds_at_the_saddle": "Ti–Cl 3.01 Å", "log10_prefactor": 13.0}, {"step": "Ti(N(CH3)2)2Cl2* → Ti(N(CH3)2)2Cl2(g)", "rev-vdW-DF2": [3.4, 3.4, -14.3, -8.2, -3.9], "r²SCAN+rVV10": [3.68, 3.68, -17.3, -10.6, -6.0], "optB88-vdW": [3.46, 3.46, -14.9, -8.7, -4.4], "RPBE": [1.18, 1.18, 9.3, 11.3, 12.7], "log10_prefactor": 21.7}], "Si2H6*": [{"step": "Si2H6* → SiH3SiH2* + H*, with no saddle by assumption", "values": "as above"}, {"step": "Si2H6* → 2 SiH3*", "note": "Its lowest proposed path had no saddle. Any further barrier is the height of a pose on that path over the lowest one.", "rev-vdW-DF2": [-1.79, 0.0, 11.9, 11.8, 11.7], "r²SCAN+rVV10": [-1.86, 0.0, 11.6, 11.5, 11.4], "optB88-vdW": [-1.7, 0.01, 10.9, 10.9, 11.0], "RPBE": [-1.4, 0.29, 7.8, 8.4, 8.8], "log10_prefactor": 11.8}, {"step": "Si2H6* → SiH3SiH2* + H*", "rev-vdW-DF2": [-1.43, 0.27, 10.4, 10.9, 11.2], "r²SCAN+rVV10": [-1.51, 0.29, 10.1, 10.7, 11.0], "optB88-vdW": [-1.38, 0.29, 10.2, 10.7, 11.0], "RPBE": [-1.13, 0.31, 9.9, 10.5, 10.9], "bonds_at_the_saddle": "Si–H 1.96 Å", "log10_prefactor": 13.2}, {"step": "Si2H6* → Si2H6(g)", "rev-vdW-DF2": [2.52, 2.52, -10.0, -5.3, -2.1], "r²SCAN+rVV10": [2.66, 2.66, -11.4, -6.5, -3.1], "optB88-vdW": [2.42, 2.42, -8.9, -4.4, -1.3], "RPBE": [1.68, 1.68, -1.0, 2.1, 4.2], "log10_prefactor": 16.9}], "N(CH3)2*": [{"step": "N(CH3)2* → CH3NCH2* + H*", "rev-vdW-DF2": [-1.29, 0.78, 5.8, 7.1, 7.9], "r²SCAN+rVV10": [-1.33, 0.81, 5.5, 6.8, 7.7], "optB88-vdW": [-1.24, 0.8, 5.6, 6.8, 7.7], "RPBE": [-1.05, 0.86, 4.9, 6.3, 7.3], "bonds_at_the_saddle": "C–H 1.84 Å", "log10_prefactor": 13.9}]}, "the_precursor_alone": {"about": "One dose and purge of the precursor on the clean face at 400 °C, in rev-vdW-DF2's simulation.", "gases_given_off_less_taken_up_per_nm2": {"CH3NCH2(g)": 12, "H2(g)": 6.6, "Ti(N(CH3)2)2Cl2(g)": -6.4, "TiCl4(g)": 1.6, "HCN(g)": 0.59, "TiCl3(g)": 0.082}, "left_on_each_nm2": {"Ti*": 2.6, "H*": 2.2, "TiCl3*": 2.0, "C*": 0.6, "TiCl2*": 0.091, "CH3NCH*": 0.081}, "doubt": "For its gases to leave at 400 °C, the model's crowding has to weaken their binding: HCN's by at least 1.7 eV. On a real face they may stay, or react in another way.", "one_of_its_routes": "Ti(N(CH3)2)2Cl2(g) → 2/3 TiCl3* + 1/3 Ti* + 2 CH3NCH2(g) + H2(g)", "steps": [{"step": "Ti(N(CH3)2)2Cl2(g) → Ti(N(CH3)2)2Cl2*", "values": "as above"}, {"step": "Ti(N(CH3)2)2Cl2* → Ti(CH3NCH2)(N(CH3)2)Cl2* + H*", "values": "as above"}, {"step": "Ti(CH3NCH2)(N(CH3)2)Cl2* → Ti(N(CH3)2)Cl2* + CH3NCH2*", "values": "as above"}, {"step": "Ti(N(CH3)2)Cl2* → Ti(N(CH3)2)Cl* + Cl*", "times": "1/3", "rev-vdW-DF2": [-0.49, 0.41, 8.2, 8.9, 9.5], "r²SCAN+rVV10": [-0.48, 0.45, 7.8, 8.6, 9.2], "optB88-vdW": [-0.41, 0.44, 7.9, 8.7, 9.3], "RPBE": [-0.33, 0.53, 7.0, 7.9, 8.6], "bonds_at_the_saddle": "Ti–Cl 2.96 Å", "log10_prefactor": 12.6}, {"step": "Ti(N(CH3)2)Cl2* → TiCl2* + N(CH3)2*", "times": "2/3", "values": "as above"}, {"step": "Ti(N(CH3)2)Cl* → Ti(N(CH3)2)* + Cl*", "times": "1/3", "rev-vdW-DF2": [-0.39, 0.41, 8.3, 9.0, 9.5], "r²SCAN+rVV10": [-0.36, 0.45, 7.8, 8.7, 9.3], "optB88-vdW": [-0.31, 0.41, 8.3, 9.1, 9.6], "RPBE": [-0.14, 0.46, 7.7, 8.5, 9.1], "bonds_at_the_saddle": "Ti–Cl 2.90 Å", "log10_prefactor": 12.6}, {"step": "TiCl2* + Cl* → TiCl3*", "times": "2/3", "values": "as above"}, {"step": "Ti(N(CH3)2)* → Ti(CH3NCH2)* + H*", "rev-vdW-DF2": [-1.59, 0.01, 13.0, 13.1, 13.1], "r²SCAN+rVV10": [-1.66, 0.02, 13.0, 13.1, 13.1], "optB88-vdW": [-1.55, 0.04, 13.0, 13.1, 13.1], "RPBE": [-1.38, 0.1, 12.7, 12.7, 12.8], "bonds_at_the_saddle": "C–H 1.39 Å", "log10_prefactor": 13.2}, {"step": "Ti(CH3NCH2)* → Ti* + CH3NCH2*", "rev-vdW-DF2": [0.24, 0.64, 6.2, 7.4, 8.2], "r²SCAN+rVV10": [0.26, 0.71, 5.5, 6.7, 7.7], "optB88-vdW": [0.29, 0.66, 5.9, 7.1, 8.0], "RPBE": [0.44, 0.72, 5.3, 6.6, 7.6], "bonds_at_the_saddle": "Ti–N 3.95 Å", "log10_prefactor": 13.0}, {"step": "Ti* + N(CH3)2* → Ti(N(CH3)2)*", "times": "2/3", "rev-vdW-DF2": [0.06, 0.7, 5.7, 7.1, 8.0], "r²SCAN+rVV10": [0.08, 0.79, 4.8, 6.3, 7.4], "optB88-vdW": [0.02, 0.62, 6.6, 7.8, 8.6], "RPBE": [-0.11, 0.44, 8.5, 9.4, 10.0], "bonds_at_the_saddle": "Ti–N 3.44 Å", "log10_prefactor": 13.3}, {"step": "CH3NCH2* → CH3NCH2(g)", "times": "2", "values": "as above"}, {"step": "2 H* → H2*", "values": "as above"}, {"step": "H2* → H2(g)", "values": "as above"}]}, "by_thermodynamics": {"about": "Each reactant's most favourable overall reaction by itself or with the film, whatever its rate, among the calculated solids and this network's gases, by rev-vdW-DF2's free energy at 300 °C.", "Ti(N(CH3)2)2Cl2": {"reaction": "48/5 Ti5Si3(s) + Ti(N(CH3)2)2Cl2(g) → 36/5 Ti5Si4(s) + TiCl2(s) + 6 TiH2(s) + 4 TiC(s) + 2 TiN(s)", "electronic energy, and free energy at 200, 300 and 400 °C with each gas at 1 bar, in eV": {"rev-vdW-DF2": [-14.68, -13.36, -12.89, -12.42], "r²SCAN+rVV10": [-15.17, -13.86, -13.39, -12.91], "optB88-vdW": [-15.42, -14.11, -13.64, -13.16], "RPBE": [-8.18, -6.87, -6.4, -5.92]}, "agreement": "The functionals agree on the sign at 300 °C, where they differ by up to 7.24 eV, or 63% of its mean size."}, "Si2H6": {"reaction": "22/5 Ti5Si3(s) + Si2H6(g) → 19/5 Ti5Si4(s) + 3 TiH2(s)", "electronic energy, and free energy at 200, 300 and 400 °C with each gas at 1 bar, in eV": {"rev-vdW-DF2": [-5.29, -3.89, -3.62, -3.34], "r²SCAN+rVV10": [-5.41, -4.01, -3.74, -3.46], "optB88-vdW": [-5.2, -3.79, -3.52, -3.24], "RPBE": [-3.44, -2.04, -1.76, -1.49]}, "agreement": "The functionals agree on the sign at 300 °C, where they differ by up to 1.98 eV, or 63% of its mean size."}}, "decomposition_in_the_gas": {"method": "Single points in Gaussian bases in our DFT code, on PBE0-D3(BJ) structures, for the single steps that a search with the learned potential OrbMol-v2 found likeliest. Saddles have transition-state theory's rates, and bonds that break without one a ceiling, from rejoining at every collision. The rates are for 10 Pa of the vapour in 100 Pa of N2, and are forward ones alone, so less is lost where the products rejoin. Surfaces, chains and routes of several steps aren't counted, and can be far faster. Against 5 measured rates of silanes' and aluminium alkyls' eliminations at high pressure, the rates were off by a mean factor of 18.1 in ωB97M-V, 19.8 in PBE0-D3(BJ) and 86.0 in r²SCAN-D4. As free-energy barriers, in ωB97M-V, 8 differences between them of over 0.2 eV (0.68 on average) were 29% off, and 100% had the right sign. So ωB97M-V missed our pass mark (tenfold, with differences under 50% off and 85% right in sign). No transition metal's rate was checked, nor the slowing at low pressure. These rates aren't in the simulation.", "Ti(N(CH3)2)2Cl2": {"fastest_at_400_°C": "Ti(N(CH3)2)2Cl2 → Ti(CH3NCH2)Cl2 + HN(CH3)2", "log10 of the calculated channels' forward rate per second at 200, 300 and 400 °C": {"ωB97M-V": [-5.5, -2.4, -0.1], "PBE0-D3(BJ)": [-4.7, -1.2, 0.9], "r²SCAN-D4": [-6.1, -1.7, 0.5], "ωB97M(2)": [-5.4, -2.3, -0.1], "CCSD(T)": [-5.7, -2.2, 0.0]}}, "Si2H6": {"fastest_at_400_°C": "Si2H6 → SiH4 + SiH2", "doubts": ["Some of these results are doubtful; see the notes after them."], "log10 of the calculated channels' forward rate per second at 200, 300 and 400 °C": {"ωB97M-V": [-7.6, -3.8, -1.2], "PBE0-D3(BJ)": [-9.8, -5.4, -2.5], "r²SCAN-D4": [-9.9, -5.5, -2.6], "ωB97M(2)": [-8.0, -4.1, -1.5], "CCSD(T)": [-8.0, -4.1, -1.5]}, "notes_on_the_results": {"doubts": ["This molecule is one of the check's. At 327 °C and high pressure, ωB97M-V's rate for single molecules is 25 times too fast."]}}}}, "simulated_growth": {"about": "Simulated every 25 °C. Growth is the metal's atoms a nm² in the last cycle, and counts from 0.15. That deposit may then still be changing, by tenfold or more. What one reactant deposits otherwise is named at about that share, and etching is a net loss of the metal. Such rates assume an endless supply of gas. Self-limited growth needn't be saturated, since the cycle may clear the residues that stop a reactant by itself. A window is where growth is self-limited, the metal's share of the deposit is within 9 at.% of the film's, the precursor doesn't go on depositing with its residues, and no foreign solid is named. One is named only if it's favoured at the end of every dose (in unlimited growth, of the precursor's), among the elements and the incomplete set of compounds, nearly all binary, that were calculated. The face also has to hold over one atom a nm² of each of its foreign elements, even if only in whole ligands, so a solid may be favoured within a window too. Of several, the one that gains most for each of its atoms is named, though another may be more stable. Where the cycles swing, and no solid passes that test in all of them, one that passes it in over half of them is named. Wherever growth passed those tests as self-limited, up to five cycles were also run with the precursor's dose 100 times as long, and likewise with that of any co-reactant with Al or Zn. The precursor's part of a deposit is its metal, and that co-reactant's is all the rest. Unless that part was then under 4.5 atoms a nm², or under 7.5 times the usual growth, whole runs followed with the dose 10 and 100 times as long, and one that swings gives its mean. A rise from one length to the next is steep if each usual dose's length adds over 0.15 atoms a nm², and over a quarter of the usual growth. Growth doesn't count as self-limited where that part passes 45 atoms a nm² (80 for the precursor on a metal, with a co-reactant of Si or B, or with one of Al or Zn where the precursor alone deposits under 0.15) with or after a steep rise, even if it then levels off. Where the hundredfold dose gave under 45, but over 13.5 and over 22.5 times the usual growth, a dose 1,000 times as long was run too, which counts only if its own rise is steep. All those runs start from the clean face, which a longer dose can poison sooner, so a rise can be missed. The amounts are given up to 400 °C, and not for the further runs. All four functionals put every checked deposition from a halide, a carbonyl or RuO4 too far uphill, by about half of its enthalpy's mean size, so a lack of growth, or etching, may be false even where they agree.", "doubt": "Any metal from the precursor by itself grows at this compound face's rates, though it would soon cover the face, so such growth may be false. The precursor's carbon has no sink in the model's main runs, so any that stays shuts the face, and limits the growth by assumption. A lack of deposition by the precursor alone, or a window's upper end, is therefore no sign that it's stable. In the other limit, if its carbon can also become graphite with no barrier, which may be too easy, the precursor alone first goes on depositing at 300 °C in rev-vdW-DF2. Only bare C atoms and chains become graphite, so any other fragments can jam the face, and delay that by over 100 K. At 150 °C in RPBE the cycles don't settle, but swing, and their mean is given. Such swings need the model's uniform layer, and may not be real.", "rev-vdW-DF2": {"°C": [100, 150, 250, 300, 350, 400], "Ti in a cycle": [0, 0, 0.2, 0.12, 0, 0], "Si in a cycle": [0, 0.0062, 0.064, 0.39, 0.25, 0, 0], "Ti from the precursor alone, with no sink for its carbon": [0, 0, 0, 0.063, 0.15, 0], "the same if its residues can form solids": [0, 0, 0, 0.063, 0.56, 1.9], "Ti from the precursor alone, if its residues can form solids, and its carbon graphite, with no barrier": [0, 0, 0, 0.063, 0.56, 1.9], "still_changing_in_the_last_cycle": "300 to 325 °C", "earlier_cycles_that_did_grow_where_the_last_doesn't,_if_ten_or_more": {"225 °C": 17, "300 °C": 76, "325 °C": 17}, "C left in broken ligands by its first dose": [5.0, 5.0, 4.9, 2.6, 1.5, 0.84, 0.78]}, "r²SCAN+rVV10": {"°C": [100, 150, 250, 300, 350, 400], "Ti in a cycle": [0, 0, 0], "Si in a cycle": [0, 0.0074, 0], "Ti from the precursor alone, with no sink for its carbon": [0, 0, 0, 0, 0.059, 0], "the same if its residues can form solids": [0, 0, 0, 0, 0.059], "Ti from the precursor alone, if its residues can form solids, and its carbon graphite, with no barrier": [0, 0, 0, 0, 0.059], "atoms a nm² in a cycle with longer doses of Ti(N(CH3)2)2Cl2": {"275 °C": {"times as long": [1, 10, 100], "Ti": [0.97, 4.8], "Si": [1.9, 6.6]}, "300 °C, where a longer dose's amounts are still changing": {"times as long": [1, 10, 100, 1000], "Ti": [1.3, 15, 49], "Si": [2.5, 28, 38]}}, "earlier_cycles_that_did_grow_where_the_last_doesn't,_if_ten_or_more": {"250 °C": 14, "350 °C": 43}, "C left in broken ligands by its first dose": [3.9, 4.5, 1.6], "at_250_°C_where_the_cycles_give_no_growth": {"most_limiting_step": "TiCl2* → TiCl* + Cl*, in the dose and purge of Si2H6. Its barrier on the bare face is 0.39 eV. Made ten times faster both ways, it raises the growth a few cycles later from 0.067 to 0.18, the most of 14 tried that pile up no residue."}}, "optB88-vdW": {"°C": [100, 150, 250, 300, 350, 400], "Ti in a cycle": [0, 0, 0.034, 0.14, 0.15, 0, 0], "Si in a cycle": [0, 0.0053, 0.28, 0, 0], "Ti from the precursor alone, with no sink for its carbon": [0, 0, 0, 0.038, 0.12, 0, 0], "the same if its residues can form solids": [0, 0, 0, 0.038, 0.12, 0.37, 1.7], "Ti from the precursor alone, if its residues can form solids, and its carbon graphite, with no barrier": [0, 0, 0, 0.038, 0.12, 0.37, 1.7], "still_changing_in_the_last_cycle": "275 to 325 °C", "earlier_cycles_that_did_grow_where_the_last_doesn't,_if_ten_or_more": {"225 °C": 24, "250 °C": 59, "325 °C": 18}, "C left in broken ligands by its first dose": [4.9, 4.7, 5.2, 2.8, 1.8, 1.2, 0.97], "at_250_°C_where_the_cycles_give_no_growth": {"left_on_each_nm2": {"Si*": 17, "H*": 3.7, "CH2*": 1.8, "CH3NCH*": 1.2}, "most_limiting_step": "Ti(N(CH3)2)2Cl2* → Ti(CH3NCH2)(N(CH3)2)Cl2* + H*, in the dose and purge of Ti(N(CH3)2)2Cl2. Its barrier on the bare face is 0.59 eV. Made ten times faster both ways, it raises the growth a few cycles later from 0.14 to 0.36, the most of 16 tried that pile up no residue."}}, "RPBE": {"°C": [100, 150, 250, 300, 350, 400], "Ti in a cycle": [0, 0.2, 0, 0, 0, 0.0073, 0.019], "Si in a cycle": [0, 0.4, 0, 0, 0, 0.015, 0.038], "Ti from the precursor alone, with no sink for its carbon": [0, 0, 0, 0, 0, 0.024, 0.022], "the same if its residues can form solids": [0, 0, 0, 0.018, 0.02, 0.084], "Ti from the precursor alone, if its residues can form solids, and its carbon graphite, with no barrier": [0, 0, 0, 0.018, 0.02, 0.084], "still_changing_in_the_last_cycle": "125, 175 and 450 to 500 °C", "earlier_cycles_that_did_grow_where_the_last_doesn't,_if_ten_or_more": {"175 °C": 64, "200 °C": 13}, "where_the_layer_swings_from_cycle_to_cycle_so_that_the_last_ones'_mean_is_given": "150 °C", "C left in broken ligands by its first dose": [2.1, 1.6, 1.9, 1.9, 1.5, 1.0, 0.98], "at_125_°C_where_the_cycles_give_no_growth": {"left_on_each_nm2": {"H*": 2.9, "Cl*": 1.7, "CH3NCH*": 0.88}, "most_limiting_step": "TiCl* → Ti* + Cl*, in the dose and purge of Si2H6. Its barrier on the bare face is 0.54 eV. Made ten times faster both ways, it raises the growth a few cycles later from 0.00081 to 0.0019, the most of 14 tried that pile up no residue. It makes a bare adatom, which real growth may not need."}}, "rev-vdW-DF2, if every adsorbate crowds every other": {"50 °C": "no growth of Ti5Si3, with solid TiH2 favoured", "75 °C": "no growth of Ti5Si3, with solid TiC favoured", "100 to 150 °C": "no growth of Ti5Si3, with solid TiH2 favoured", "175 to 200 °C": "self-limited growth, off the film's composition", "225 to 250 °C": "self-limited growth, off the film's composition, with solid TiH2 favoured; a dose converts or removes nearly all of the main solid within reach, so the amounts may depend on that assumed depth", "275 to 425 °C": "no growth of Ti5Si3", "450 to 550 °C": "no growth of Ti5Si3; the precursor by itself deposits more if its residues can form Ti8C5", "575 to 600 °C": "no growth of Ti5Si3, with solid SiC favoured; the precursor by itself deposits more if its residues can form Ti8C5", "625 to 650 °C": "no growth of Ti5Si3, with solid SiC favoured; the precursor by itself deposits more if its residues can form Ti2C"}, "rev-vdW-DF2, if a metal atom can join or leave the film with one halogen, as at a kink": {"50 °C": "no growth of Ti5Si3, with solid Ti8C5 favoured", "75 °C": "no growth of Ti5Si3, with solid Ti2N favoured", "100 °C": "no growth of Ti5Si3, with solid TiC favoured", "125 to 200 °C": "no growth of Ti5Si3", "225 to 275 °C": "self-limited growth, off the film's composition", "300 to 325 °C": "no growth of Ti5Si3, with solid SiC favoured", "350 to 475 °C": "no growth of Ti5Si3, with solid SiC favoured; the precursor by itself deposits more if its residues can form Ti8C5", "500 °C": "no growth of Ti5Si3, with solid SiC favoured; the precursor by itself deposits more if its residues can form TiC", "525 to 650 °C": "no growth of Ti5Si3, with solid SiC favoured"}}, "one_simulated_cycle": {"about": "Cycle 100 of rev-vdW-DF2's simulation at 250 °C, on each nm². Only the largest amounts are given.", "doses": [{"dose": "Ti(N(CH3)2)2Cl2", "gases_given_off_less_taken_up": {"CH3NCH2(g)": 0.59, "Ti(N(CH3)2)2Cl2(g)": -0.33, "H2(g)": 0.19, "TiCl4(g)": 0.11, "SiH4(g)": 0.019}, "left_after_its_purge": {"Si*": 16, "H*": 3.9, "TiCl3*": 2.4, "CH3NCH*": 0.59, "CH2*": 0.28, "SiH2N(CH3)2*": 0.052}, "change_in_solids": {"TiSi2(s)": 0.14}}, {"dose": "Si2H6", "gases_given_off_less_taken_up": {"Si2H6(g)": -0.56, "SiH4(g)": 0.54, "H2(g)": 0.45, "SiH3Cl(g)": 0.1, "SiH2Cl2(g)": 0.029, "SiH3N(CH3)2(g)": 0.021, "Ti(N(CH3)2)2Cl2(g)": 0.02}, "left_after_its_purge": {"Si*": 16, "H*": 3.9, "TiCl3*": 2.3, "CH3NCH*": 0.59, "CH2*": 0.28}, "change_in_solids": {"TiSi2(s)": 0.053}}]}, "simulated_window_up_to_400_°C": {"rev-vdW-DF2": "none", "r²SCAN+rVV10": "none", "optB88-vdW": "none", "RPBE": "none", "agreement": "No functional has one.", "rev-vdW-DF2, if every adsorbate crowds every other": "none", "rev-vdW-DF2, if a metal atom can join or leave the film with one halogen, as at a kink": "none", "self-limited growth, without the window's other conditions": {"rev-vdW-DF2": "none", "r²SCAN+rVV10": "275 to 300 °C", "optB88-vdW": "none", "RPBE": "150 °C"}}}